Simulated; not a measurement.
{"formula": "Cu6RhF12", "space_group": "R-3", "property": "relaxed structure and formation energy", "method": {"name": "r²SCAN", "program": "dft", "known_error": "On oxides and halides in our tests, it missed measured formation enthalpies by 0.07 eV per atom and volumes by 1% on average. Its competing phases and elements may have used any of our builds. Put on one zero, their energies agreed within 0.13 meV per atom in nine of ten, but about one magnetic run in fifty ended in another state."}, "notes": ["A learned potential took the relaxation's first steps, and DFT finished it. No distortion of lower symmetry was looked for, except any that an order of spins or orbitals brings, so the crystal may be unstable against one.", "The hull is built from a list of measured and predicted phases of these elements, in the same method. Most of those were relaxed by a learned potential and then loosely by DFT, which in a few left the potential's cell as it was.", "In our tests the cohesive energies of 22 transition metals missed by 0.4 eV per atom on average, and a compound carries its elements' errors in proportion.", "The states at the Fermi level are averaged over about 0.1 eV.", "A label such as F1 counts that element's sites, in the structure's order.", "The formation energy is relative to fcc Cu, fcc Rh and F₂ molecules.", "Our list of phases has no other structure of this formula, so none was compared.", "Without a U, r²SCAN can turn an insulating oxide or halide with moments into a metal.", "r²SCAN can give a metal moments that are too large, or that the real one lacks, and can choose the wrong order."], "structure": {"cell": {"a": 9.145, "c": 9.24}, "sites": [["Cu", "18f", 0.0269, 0.2512, 0.6561], ["Rh", "3a", 0, 0, 0], ["F", "18f", 0.006, 0.8203, 0.1189], ["F", "18f", 0.0092, 0.2042, 0.3737]], "relaxed_in": "r²SCAN", "before_relaxation": {"source": "a calculated one from the Alexandria database", "space_group": "R-3", "cell": {"a": 9.241, "c": 9.562}, "sites": [["Cu", "18f", 0.0276, 0.2508, 0.6594], ["Rh", "3a", 0, 0, 0], ["F", "18f", 0.0087, 0.8204, 0.116], ["F", "18f", 0.0106, 0.2034, 0.3693]]}}, "values": {"formation_energy_eV_per_atom": -1.619, "energy_above_hull_meV_per_atom": 117, "cohesive_energy_eV_per_atom": 3.69, "band_gap_eV": 0.0, "states_at_fermi_level_per_eV_per_atom": 0.44, "unenhanced_sommerfeld_coefficient_mJ_per_K2_per_mol_of_atoms": 1.05, "density_g_per_cm3": 5.3, "volume_Å3_per_atom": 11.74, "magnetic_order": "ferromagnetic", "kind_of_order_is_decided_in_this_method": true, "net_moment_μB_per_formula_unit": 3.0, "dimensions_of_bonding": 3, "is_polar": false, "nearest_neighbours_Å": {"Cu–F": 1.95, "Rh–F": 2.0}, "neighbours": {"Cu": "6 F (5 at 1.95 to 2.15 and 1 at 2.64 Å) [1 more F at 2.84 Å]", "Rh": "6 F at 2.00 Å [RhF₆ octahedron]", "F1": "1 Rh at 2.00 Å and 2 Cu at 2.08 and 2.15 Å", "F2": "4 Cu (3 at 1.95 to 2.14 and 1 at 2.64 Å)"}, "shortest_distances_of_other_pairs_Å": {"Cu–Cu": 3.08, "Cu–Rh": 3.41}, "lowest_mixture_of_other_formulas": [{"formula": "CuF2", "space_group": "P2_1/c", "share_of_atoms": 0.947, "formation_energy_eV_per_atom": -1.833, "structure_is_from": "the Materials Project"}, {"formula": "Rh", "share_of_atoms": 0.053}], "energy_above_that_mixture_meV_per_atom": 117}, "notes_on_the_results": {"notes": ["Through its 6 F, Cu shares edges with 5 Cu, and corners with 4 Cu (Cu–F–Cu 120 to 135°) and 2 Rh. Through its 6 F, Rh shares corners with 12 Cu."]}, "run_times": {"relaxation_and_ground_state": ["The learned potential PET-MAD, first guess at the structure, which DFT may not use (19 atoms): 11 s on 4 vCPUs (Intel Xeon).", "r²SCAN single point, 2 runs (19 atoms): 13 s (128 k-points, light settings) and 17 s (54 k-points, spin-polarised) on 4 vCPUs (AMD EPYC).", "r²SCAN single point, 17 runs (spin-polarised): from 10 s (19 atoms, 128 k-points, light settings) to 6.5 min (76 atoms, 128 k-points) on 16 vCPUs, summing to 14 min.", "r²SCAN relaxation, 3 runs (spin-polarised): from 21 s (19 atoms, 160 k-points, 6 steps) to 4.5 min (76 atoms, 48 k-points, 5 steps) on 16 vCPUs (AMD EPYC), summing to 5.2 min.", "r²SCAN single point with band energies, 2 runs (19 atoms, 8×8×8 k-mesh, spin-polarised): 27 s (bands at 7 k-points) and 47 s (bands at 178 k-points) on 16 vCPUs (AMD EPYC).", "Together these used 5.6 vCPU-hours."]}}